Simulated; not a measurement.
{"formula": "V3Cr2Al", "space_group": "P4/mmm", "property": "relaxed structure and formation energy", "method": {"name": "r²SCAN", "program": "dft", "known_error": "On magnetic metals in our tests, it missed measured formation enthalpies by 0.08 eV per atom and volumes by 2% on average. Its competing phases and elements may have used any of our builds. Put on one zero, their energies agreed within 0.13 meV per atom in nine of ten, but about one magnetic run in fifty ended in another state."}, "notes": ["A learned potential took the relaxation's first steps, and DFT finished it. No distortion of lower symmetry was looked for, except any that an order of spins or orbitals brings, so the crystal may be unstable against one.", "The hull is built from a list of measured and predicted phases of these elements, in the same method. Most of those were relaxed by a learned potential and then loosely by DFT, which in a few left the potential's cell as it was.", "In our tests the cohesive energies of 22 transition metals missed by 0.4 eV per atom on average, and a compound carries its elements' errors in proportion.", "The states at the Fermi level are averaged over about 0.1 eV.", "A label such as V1 counts that element's sites, in the structure's order.", "The formation energy is relative to bcc V, antiferromagnetic bcc Cr and fcc Al.", "Our list of phases has no other structure of this formula, so none was compared.", "r²SCAN puts the magnetic metals Cr, Fe and Co too low in energy beside many of their compounds, so one that has been made can seem unstable, most of all where that element is among its competing phases. In our tests, the formation energies of CoSb, Co₂P, Zr₂Co, HfCo₂, FeGe, FeSi and Cr₃Si lay about 0.1 to 0.2 eV per atom above measured ones, but those of Pt's alloys with Cr or Fe (CrPt₃, FePt, FePt₃ and Fe₃Pt) lay about as far below.", "r²SCAN can give a metal moments that are too large, or that the real one lacks, and can choose the wrong order."], "values": {"formation_energy_eV_per_atom": -0.083, "energy_above_hull_meV_per_atom": 103, "cohesive_energy_eV_per_atom": 4.18, "band_gap_eV": 0.0, "states_at_fermi_level_per_eV_per_atom": 0.68, "unenhanced_sommerfeld_coefficient_mJ_per_K2_per_mol_of_atoms": 1.6, "density_g_per_cm3": 5.84, "volume_Å3_per_atom": 13.45, "magnetic_order": "antiferromagnetic", "kind_of_order_is_decided_in_this_method": true, "net_moment_μB_per_formula_unit": 0.0, "dimensions_of_bonding": 3, "is_polar": false, "nearest_neighbours_Å": {"V–Cr": 2.51, "V–Al": 2.68}, "neighbours": {"V1": "8 Cr at 2.60 Å and 6 V (2 at 2.77 and 4 at 3.03 Å)", "V2": "4 Cr at 2.51 Å, 4 Al at 2.68 Å and 6 V (1 at 2.77, 4 at 3.03 and 1 at 3.22 Å)", "Cr": "8 V (4 at 2.51 and 4 at 2.60 Å), 1 Al at 2.91 Å and 5 Cr (1 at 2.94 and 4 at 3.03 Å)", "Al": "8 V at 2.68 Å, 2 Cr at 2.91 Å and 4 Al at 3.03 Å"}, "lowest_mixture_of_other_formulas": [{"formula": "V3Al", "space_group": "Fm-3m", "share_of_atoms": 0.667, "formation_energy_eV_per_atom": -0.278, "structure_is_from": "our own calculations"}, {"formula": "Cr", "share_of_atoms": 0.333}], "energy_above_that_mixture_meV_per_atom": 103}, "structure": {"cell": {"a": 3.033, "c": 8.77}, "sites": [["V", "1a", 0, 0, 0], ["V", "2g", 0, 0, 0.3162], ["Cr", "2h", 0.5, 0.5, 0.1678], ["Al", "1d", 0.5, 0.5, 0.5]], "relaxed_in": "r²SCAN", "before_relaxation": {"source": "a calculated one from the Alexandria database", "space_group": "P4/mmm", "cell": {"a": 2.986, "c": 8.81}, "sites": [["V", "1a", 0, 0, 0], ["V", "2g", 0, 0, 0.3131], ["Cr", "2h", 0.5, 0.5, 0.1682], ["Al", "1d", 0.5, 0.5, 0.5]]}}, "run_times": {"relaxation_and_ground_state": ["The learned potential PET-OMat, first guess at the structure, which DFT may not use (6 atoms): 10 s on 4 vCPUs (AMD EPYC).", "r²SCAN single point, 7 runs (6 atoms, spin-polarised): from 16 s (128 k-points) to 89 s (588 k-points, light settings) on 4 vCPUs (AMD EPYC), summing to 6.2 min.", "r²SCAN relaxation, 2 runs (6 atoms): 12 s (486 k-points, 5 steps) and 13 s (432 k-points, 6 steps) on 4 vCPUs (AMD EPYC).", "r²SCAN relaxation, 2 runs (spin-polarised): 9 s (12 atoms, 324 k-points, 7 steps) and 12 s (6 atoms, 432 k-points, 9 steps) on 16 vCPUs (AMD EPYC).", "r²SCAN single point, 32 runs: from 5 s (6 atoms, 588 k-points, light settings) to 41 s (6 atoms, 588 k-points, spin-polarised, light settings) on 4 vCPUs (AMD EPYC), summing to 8.6 min.", "r²SCAN single point, 13 runs (12 atoms, spin-polarised): from 8 s (294 k-points, light settings) to 13 s (400 k-points, light settings) on 16 vCPUs (AMD EPYC), summing to 2.2 min.", "r²SCAN single point with band energies (12 atoms, 576 k-points, bands at 162 k-points, spin-polarised): 22 s on 16 vCPUs (AMD EPYC).", "Together these used 1.8 vCPU-hours."]}}